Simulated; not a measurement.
{"formula": "Tl2CeBr6", "space_group": "R-3", "property": "orbital make-up of the electronic states", "method": {"name": "r²SCAN+rVV10, with Löwdin's projections of the states", "program": "our DFT code", "known_error": "In our tests on 61 crystals, our DFT code and VASP agreed within 0.05 eV on a centre and 1 point on a share nine times in ten, but another choice of orbitals often changes a share by 10 to 60% of itself, and typically moves a centre by 0.1 eV, or by 0.3 for an early metal's d and 0.7 for a metal's p."}, "notes": ["Our DFT code projects the states on free atoms' orbitals, made orthogonal by Löwdin's method, and our own script averages over energy, so counts and shares are approximate.", "A shell's centre is the mean energy of the middle 80% of its filled states, over all its element's atoms, and its marks are the means around their 10% and 90% points. Its count includes its share of the bonds, so a formally empty shell has one too.", "Energies are from the valence-band top, and states are counted down to −12 eV, or −17 for Tl 6s, Tl 6p, Ce 5d and Br 4p. A shell may have gaps between its marks, so its centre is a mean and needn't be a level. Weight in a distant band can pull a mark far out, and the centre too.", "The shares of the highest filled and the lowest empty state are means over any states that are degenerate with them. Those within 0.3 eV can differ, since a flatter band nearby can outweigh that state.", "The rest of the states lies in shells that aren't named, such as most elements' outer s, or in no orbital, as between the atoms. Most metals' empty p shells aren't projected on, so their neighbours' counts and shares take in part of that weight.", "The d shell of Ce is wide enough to take in part of the neighbours' states, so its weight in the filled states can be too high.", "These states are calculated without spin–orbit coupling, which would split Br 4p, Ce 4f and Tl 6p.", "The remaining notes are on the crystal's structure and ground state.", "r²SCAN leaves the 4f electron of trivalent Ce at the Fermi level, which can make an insulator a metal. A partly filled 4f shell has several states in r²SCAN, and a calculation can end in one that is up to 0.1 eV per atom above the lowest.", "Without spin–orbit coupling, the gap in r²SCAN+rVV10 of a halide of Tl or Pb is typically about 10% too narrow."], "caution": "The crystal's structure or ground state is in some doubt; see the notes after the results.", "values": {"filled_shells": {"Tl 6s": {"electrons_per_atom": 2.0, "centre_eV": -3.13, "lower_mark_eV": -4.1, "upper_mark_eV": -0.3}, "Tl 6p": {"electrons_per_atom": 0.7, "centre_eV": null, "lower_mark_eV": null, "upper_mark_eV": -0.9}, "Ce 5d": {"electrons_per_atom": 2.1, "centre_eV": null, "lower_mark_eV": null, "upper_mark_eV": -0.9}, "Ce 4f": {"electrons_per_atom": 1.0, "centre_eV": -0.69, "lower_mark_eV": -1.4, "upper_mark_eV": -0.2}, "Br 4p": {"electrons_per_atom": 5.3, "centre_eV": -1.25, "lower_mark_eV": -2.5, "upper_mark_eV": -0.3}}, "shares_within_0.3_eV_of_the_valence_band_top_percent": {"Br 4p": 78, "Tl 6s": 15, "Ce 4f": 4, "Ce 5d": 1, "the rest": 1}, "shares_within_0.3_eV_of_the_conduction_band_bottom_percent": {"Ce 4f": 97, "Br 4p": 3}, "shares_of_the_highest_filled_state_percent": {"Br 4p": 79, "Tl 6s": 12, "Ce 4f": 6, "Ce 5d": 1, "the rest": 1}, "shares_of_the_lowest_empty_state_percent": {"Ce 4f": 100}}, "structure": {"cell": {"a": 7.719, "c": 17.851}, "sites": [["Tl", "6c", 0, 0, 0.2734], ["Ce", "3a", 0, 0, 0], ["Br", "18f", 0.092, 0.3349, 0.086]], "relaxed_in": "r²SCAN+rVV10", "starting_structure": "a calculated one, made by putting other elements into a structure from the Materials Project or the Crystallography Open Database and relaxing it with the learned potential PET-OMat"}, "ground_state": {"method": "r²SCAN+rVV10", "program": "our DFT code", "energy_above_hull_meV_per_atom": 18, "magnetic_order": "none"}, "notes_on_the_results": {"notes": ["Part of Tl 6p lies far down, among the s bands, which pull its lower mark down to −13.4 eV, and can pull its centre too, which comes out at −3.38 eV, so neither is given as a value.", "Part of Ce 5d lies far down, among the s bands, which pull its lower mark down to −13.5 eV, and can pull its centre too, which comes out at −3.18 eV, so neither is given as a value.", "The remaining notes are on the crystal's structure and ground state.", "The crystal's relaxation moved far from the starting structure.", "Another structure of this formula, one from Alexandria in space group P2_1/c, lies 10 meV per atom below the crystal.", "Its Ce comes out tetravalent, with no moment, which is doubtful in a compound without N, O, F or Cl: in our tests Ce was trivalent in all 30 such compounds that had a gap and a measured structure, though most of their formulas ask for that. So the real crystal, if it exists, may have moments on Ce, and then a narrower gap or none, whatever the method's usual error."]}, "run_times": {"this_property": ["Our DFT code, r²SCAN+rVV10 single point with density of states (9 atoms, 4×4×4 k-mesh, 9×9×9 k-mesh for the density of states): 18 s on 16 vCPUs (AMD EPYC)."]}}